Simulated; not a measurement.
{"formula": "AcPa9O20", "space_group": "P-1", "property": "magnetic ground state among collinear orders", "method": {"name": "r²SCAN", "program": "dft", "known_error": "On compounds of Ce, Yb and the actinides in our tests, it told rightly whether a magnet has a net moment or is an antiferromagnet in 29 of 41, and gave moments to 30 of 43 that have no magnetic order. Its competing phases and elements may have used any of our builds. Put on one zero, their energies agreed within 0.13 meV per atom in nine of ten, but about one magnetic run in fifty ended in another state."}, "notes": ["The moments are spins alone, and a site's is that within a sphere whose radius is about 0.4 of its atom's shortest bond.", "A label such as Pa1 counts that element's sites, in the structure's order.", "The values with spin–orbit coupling rest on a further run, with no atom moved and the spins started along c. All the others leave it out.", "The polarisation is averaged over about 0.1 eV.", "Few compounds of Pa have been made, so a missing competing phase is likelier than usual.", "A partly filled 5f shell has several states in r²SCAN, and a calculation can end in one that is up to 0.1 eV per atom above the lowest, with another gap and another ranking of the magnetic orders.", "The moments on protactinium are the spins alone, without the orbital moment, which opposes the spin and is usually as large or larger. The real moments on protactinium, and their order, may be quite different, or they may vanish.", "r²SCAN can give a metal moments that are too large, or that the real one lacks, and can choose the wrong order."], "caution": "Some of these results are doubtful; see the notes after them.", "structure": {"cell": {"a": 6.76, "b": 7.792, "c": 8.722, "alpha": 103.16, "beta": 97.48, "gamma": 106.6}, "sites": [["Ac", "1a", 0, 0, 0], ["Pa", "1c", 0, 0.5, 0], ["Pa", "2i", 0.2018, 0.401, 0.4018], ["Pa", "2i", 0.2016, 0.9007, 0.4028], ["Pa", "2i", 0.399, 0.7991, 0.7989], ["Pa", "2i", 0.4017, 0.3017, 0.8008], ["O", "2i", 0.0508, 0.24, 0.8415], ["O", "2i", 0.0529, 0.7052, 0.8381], ["O", "2i", 0.1471, 0.1742, 0.5494], ["O", "2i", 0.15, 0.6737, 0.5421], ["O", "2i", 0.2623, 0.6274, 0.2495], ["O", "2i", 0.2684, 0.1336, 0.2647], ["O", "2i", 0.3549, 0.5744, 0.9514], ["O", "2i", 0.3673, 0.0808, 0.9431], ["O", "2i", 0.4423, 0.5196, 0.6489], ["O", "2i", 0.4442, 0.026, 0.6451]], "relaxed_in": "r²SCAN", "starting_structure": "a guess, made by putting other elements into another crystal's structure, and relaxing or resizing it with learned potentials"}, "values": {"magnetic_order": "ferromagnetic", "kind_of_order_is_decided_in_this_method": false, "net_moment_μB_per_formula_unit": 8.0, "magnetisation_T": 0.22, "site_moments_μB": {"Pa1": 0.69, "Pa2": 0.72, "Pa3": 0.67, "Pa4": 0.72, "Pa5": 0.58}, "spin_polarisation_at_fermi_level_percent": 99, "whole_band_gap_of_the_insulating_spin_eV": 4.48, "with_spin_orbit": {"sizes_of_spin_moments_μB": {"Pa": {"from": 0.1, "to": 0.37}}, "net_spin_moment_μB_per_formula_unit": 3.19}, "without_it_on_the_same_k_points": {"sizes_of_spin_moments_μB": {"Pa": {"from": 0.58, "to": 0.72}}, "net_spin_moment_μB_per_formula_unit": 8.0}, "list_of_orders": [{"order": "spins opposed in none of the Pa2–Pa4 pairs at 3.87 Å, none of the Pa3–Pa4 pairs at 3.87 Å, all of the Pa3–Pa3 pairs at 3.87 Å and none of the Pa2–Pa2 pairs at 3.87 Å", "energy_meV_per_magnetic_atom": -0.1}, {"order": "parallel spins", "energy_meV_per_magnetic_atom": 0}, {"order": "spins opposed in half of the Pa2–Pa4 pairs at 3.87 Å, half of the Pa3–Pa4 pairs at 3.87 Å, none of the Pa3–Pa3 pairs at 3.87 Å and none of the Pa2–Pa2 pairs at 3.87 Å", "energy_meV_per_magnetic_atom": 2.0}, {"order": "spins opposed in all of the Pa2–Pa4 pairs at 3.87 Å, all of the Pa3–Pa4 pairs at 3.87 Å, all of the Pa3–Pa3 pairs at 3.87 Å and all of the Pa2–Pa2 pairs at 3.87 Å", "energy_meV_per_magnetic_atom": 3.0}]}, "ground_state": {"method": "r²SCAN", "program": "dft", "energy_above_hull_meV_per_atom": 0}, "notes_on_the_results": {"notes": ["By their coarse meshes of k-points, the list's energies can be several meV off.", "The magnetic order is undecided, since the lowest states are too close to rank with confidence. One of them has opposed spins and no net moment, and the values are for another.", "No state is clearly lower than this one, of those found from 54 collinear starts. The list's distances and energies, per Pa, are from rougher runs with fewer k-points, on the structure relaxed from parallel spins. With the two compared states relaxed and with the full k-points, the best other state lies 0.7 meV per Pa lower. That is so slight that parallel spins are shown by convention. The gap depends on the order: in r²SCAN and on the same k-points, another state, with opposed spins and no net moment, has a gap of 0.20 eV. The list leaves out further states, from +3.2 up.", "It is a half-metal, with its gap in the minority spin. r²SCAN puts the filled 5f levels of protactinium too high and the empty ones too low, which can close a gap, and then makes its magnetic order and spin polarisation unreliable. Such salts are usually insulators, so the real crystal may well have a gap.", "Spin–orbit coupling takes the ground state's density of states at the Fermi level from 0.18 to 0.85 per eV per atom. So large a change may come from a sharp peak, and is then unreliable."]}}